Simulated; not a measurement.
{"formula": "CsAlCl4", "space_group": "Pnma", "property": "large polarons", "method": {"name": "r²SCAN+rVV10, by Fröhlich's model and Feynman's solution of it, from the band masses, the Born charges and the vibrations at Γ, with the response to a field in r²SCAN", "program": "dft", "known_error": "In our tests on six simple semiconductors and halides, the electrons' coupling lay within 20% of the value that follows from measurements in five (listed by Devreese, arXiv:cond-mat/0004497) and was half of it in CuCl (whose measured phonon we took from memory), and holes, edges of d or f bands and compounds of Pb, Bi or Po weren't tested."}, "notes": ["Masses are in electron masses, at the polar phonons' energy from each band edge, and α is the Fröhlich coupling. The model leaves out short-range forces, which can trap a carrier whatever its α.", "The remaining notes are on the crystal's structure and ground state.", "The gap of a halide in r²SCAN+rVV10 is typically 25 to 35% too narrow, by our tests."], "caution": "Some of these results are doubtful; see the notes after them.", "values": {"electron_frohlich_coupling": null, "electron_polaron_binding_meV": null, "electron_polaron_mass_m_e": null, "hole_frohlich_coupling": null, "hole_polaron_binding_meV": null, "hole_polaron_mass_m_e": null, "mean_longitudinal_polar_phonon_meV": null}, "structure": {"cell": {"a": 11.567, "b": 6.985, "c": 9.224}, "sites": [["Cs", "4c", 0.1799, 0.25, 0.1698], ["Al", "4c", 0.0736, 0.25, 0.6935], ["Cl", "4c", 0.2226, 0.25, 0.5555], ["Cl", "4c", 0.4148, 0.25, 0.9251], ["Cl", "8d", 0.0832, 0.0032, 0.8316]], "relaxed_in": "r²SCAN+rVV10", "starting_structure": "a measured one from the Crystallography Open Database"}, "ground_state": {"method": "r²SCAN+rVV10", "program": "dft", "energy_above_hull_meV_per_atom": 0, "magnetic_order": "none"}, "notes_on_the_results": {"notes": ["A polar vibration is so soft that the coupling depends on small errors in the forces. The lowest polar one lies at 18 cm⁻¹, and its kinetic energy is 75% Cl and 22% Cs. Adding (2.5 meV)² to the square of each vibration's energy changes the coupling by more than our limit of 8%.", "ε∞ is 2.47 and ε₀ is too large to be sure of, and 1/ε∞ − 1/ε₀, as a mean over directions, is 0.272. The longitudinal polar modes that screen most lie between 3 and 65 meV. One mean stands for them only roughly. Of all this, only ε∞ counts as a value.", "Electrons, at Γ: the conductivity mass is 0.42, and α uses ⟨√m⟩² = 0.42. Summed over the polar modes, α is 7.44, and with a mean phonon of 10 meV the length √(ħ/2mω) is 29.8 Å. The polaron is bound by 89.2 meV, and its mass is 8.6. The polaron's binding and mass are unsure, since so strongly coupled a carrier may well trap itself and hop, which a large polaron's model doesn't describe. None of these numbers for the electrons counts as a value, since they rest on that soft vibration.", "Holes, at Γ: the conductivity mass is 0.91, and α uses ⟨√m⟩² = 3.8. Summed over the polar modes, α is 21.19, and with a mean phonon of 10 meV the length √(ħ/2mω) is 9.8 Å. The polaron is bound by 529 meV, and its mass is 1100. With the band's anisotropy, the coupling is taken to add to the polaron's mass as α = 16.45 would in a round band. By direction and band, the masses run from about 1.1 to 22 or more, so one mass stands for them only roughly. The polaron's binding and mass are unsure, since so strongly coupled a carrier may well trap itself and hop, which a large polaron's model doesn't describe. None of these numbers for the holes counts as a value, since they rest on that soft vibration, and since in some directions their band turns back short of the energy at which its mass is fitted, which can make the conductivity mass several times too light.", "The lowest vibration at Γ, at 18 cm⁻¹, is too near zero to tell whether the crystal would distort."]}, "run_times": {"this_property": ["r²SCAN+rVV10 finite-difference Γ-point phonons with their ground state (24 atoms, 18 k-points): 1.9 min on 16 vCPUs (AMD EPYC).", "r²SCAN DFPT permittivity and Born charges with their ground state (24 atoms, 18 k-points, further k-points of its own for the field's response): 21 s on 16 vCPUs (AMD EPYC).", "r²SCAN+rVV10 single point with band energies (24 atoms, 18 k-points, bands at 56 k-points): 19 s on 16 vCPUs (AMD EPYC).", "Together these used 41 vCPU-minutes."]}}